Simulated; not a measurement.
{"formula": "Zr3Ir2Zn", "space_group": "Pmma", "property": "electric field gradients and quadrupole couplings", "method": {"name": "r²SCAN", "program": "dft", "known_error": "These runs use's own PAW data, which differ from the ground state's."}, "notes": ["The gradients are for atoms at rest. Vzz is the tensor's principal value of largest size. A coupling is the size of eQVzz/h, for the isotope's tabulated quadrupole moment Q (Stone, IAEA, INDC(NDS)-0833, 2021). A site's number counts its element's sites in the structure's order.", "Spin–orbit coupling is left out, which can move the gradients at and beside Ir. In our tests it moved some heavy elements' by next to nothing, and Bi's in Bi₂Se₃ by over half."], "caution": "Some of these results are doubtful; see the notes after them.", "values": {"sites": {"Zr1": {"Vzz_1e21_V_per_m2": 7.97, "asymmetry": 0.81, "isotope": "91Zr", "quadrupole_coupling_size_MHz": 33.9, "highest_NQR_line_MHz": 9.25}, "Zr2": {"Vzz_1e21_V_per_m2": -4.75, "asymmetry": 0.74, "isotope": "91Zr", "quadrupole_coupling_size_MHz": 20.2, "highest_NQR_line_MHz": 5.58}, "Ir": {"Vzz_1e21_V_per_m2": -18.8, "asymmetry": 0.66, "Vzz_axis": "towards a neighbouring Zn", "isotope": "191Ir", "quadrupole_coupling_size_MHz": 370, "highest_NQR_line_MHz": 198}, "Zn": {"Vzz_1e21_V_per_m2": null}}}, "structure": {"cell": {"a": 14.106, "b": 3.093, "c": 4.967}, "sites": [["Zr", "2e", 0.25, 0, 0.2333], ["Zr", "4i", 0.0747, 0, 0.7838], ["Ir", "4j", 0.0915, 0.5, 0.321], ["Zn", "2f", 0.25, 0.5, 0.7136]], "relaxed_in": "r²SCAN", "starting_structure": "a calculated one, made by putting other elements into a structure from the Materials Project or the Crystallography Open Database and relaxing it with the learned potential PET-OMat"}, "ground_state": {"method": "r²SCAN", "program": "dft", "energy_above_hull_meV_per_atom": 66, "magnetic_order": "none"}, "notes_on_the_results": {"notes": ["In 10²¹ V/m², Vzz comes out as +0.14 (asymmetry 0.30) at Zn. That isn't given as a value, since it changes much with the k-points.", "By Löwdin's projections in the DFT code, Ir's d orbitals hold 7.97 electrons, and dxy + dx²−y² − (dxz + dyz)/2 − dz² is −0.08, with z along the axis of Vzz. These counts move charge from anions to cations, so they compare only between sites with like neighbours, and to about 0.03 electron. A positive imbalance makes Vzz more positive, but uneven p orbitals, which aren't counted, often outweigh it.", "The gradient at Ir is less sure than the known error says.", "At Zr1 and Zr2, a coarser mesh of k-points may change the gradient by up to a quarter, or by 0.04 × 10²¹ V/m² where it is small.", "Where the asymmetry is near 1, Vzz's sign and axis say little."]}, "run_times": {"this_property": ["r²SCAN single point with electric field gradients (12 atoms, 900 k-points): 99 s on 4 vCPUs (Intel Xeon).", "r²SCAN single point with electric field gradients on a coarser k-mesh as a check (12 atoms, 432 k-points): 33 s on 4 vCPUs (Intel Xeon).", "r²SCAN single point (12 atoms, 432 k-points): 15 s on 16 vCPUs (AMD EPYC).", "Together these used 13 vCPU-minutes."]}}